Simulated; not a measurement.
{"formula": "K3Ag3As2", "space_group": "R-3m", "property": "point defect", "of": {"defect": "Sr on Ag's site"}, "method": {"name": "DD-RSH-CAM supercell at one k-point, with the atoms held where r²SCAN+rVV10 left them after a search in PBEsol, and corrected for its size", "program": "VASP 6.6.1, with our DFT code for the band gap and the permittivities, our DFT code for the step to the valence-band top, and pydefect 0.10.1 for the correction", "known_error": "Seventeen donors' levels were 0.19 eV from measured ones on average, but the six deeper than 0.1 eV were 0.4 off and the worst 1.7. Any check of this hybrid's levels against measurement, here or in the notes, used r²SCAN's step from the supercell's highest filled level to the valence-band top. None was repeated with the hybrid's own step, which is used here. That step is calculated in our DFT code, and is taken to be the same in VASP."}, "notes": ["Charges from +1 to −1 were calculated, in a supercell of 48 atoms whose images lie 11.5 Å apart. There, at one mean-value k-point, away from Γ, VASP relaxed ten defect structures with PBEsol, and then, with r²SCAN+rVV10, the best at each charge that the defect held. A relaxation stops, often at its first step in the second functional, once it is predicted to gain under 4 meV more in the first or 8 meV in the second, and that gain is counted. One that runs out of steps may have up to 50 meV left. The size correction (after Kumagai and Oba) uses a static permittivity of 11.6 to 11.9 by axis.", "Only the nearest neighbours are listed, so longer bonds may be left out.", "The remaining notes are on the crystal's structure and ground state.", "The gap in r²SCAN+rVV10 is typically 20 to 30% too narrow, by our tests."], "caution": "Some of these results are doubtful; see the notes after them.", "values": {"host_band_gap_eV": 2.05, "stable_charges": [1, 0], "further_charges_may_be_stable": true, "transition_levels": [{"charges": "+1/0", "above_valence_band_eV": 1.66, "below_conduction_band_eV": 0.39}]}, "structure": {"cell": {"a": 5.909, "c": 21.313}, "sites": [["K", "3a", 0, 0, 0], ["K", "6c", 0, 0, 0.4089], ["Ag", "9d", 0.5, 0, 0.5], ["As", "6c", 0, 0, 0.2557]], "relaxed_in": "r²SCAN+rVV10", "starting_structure": "a measured one from the Crystallography Open Database"}, "ground_state": {"method": "r²SCAN+rVV10", "program": "our DFT code", "energy_above_hull_meV_per_atom": 0, "magnetic_order": "none"}, "notes_on_the_results": {"notes": ["VASP then ran DD-RSH-CAM on three of the defect's structures and on the perfect cell, with the atoms held. Those are the states that were stable in r²SCAN or might become so, and the hybrid hasn't tested any other charge. The valence-band top is the perfect cell's highest level, moved by DD-RSH-CAM's own step from its k-point to the true top, and the gap of 2.0 eV is DD-RSH-CAM's by our DFT code. The step from the perfect cell's highest filled level to the valence-band top is 0.15 eV, by two DD-RSH-CAM runs in our DFT code on r²SCAN+rVV10's structures: the perfect supercell at its one k-point, and the crystal's own cell on a k-mesh. Having only one k-point shifts that level, usually downwards through the exact exchange, and counting the step from it cancels that error. DD-RSH-CAM's share of exact exchange falls from 100% at short range to 13% at long range, which is the inverse of the crystal's electronic permittivity, and is half way between at 0.4 Å.", "As the Fermi level rises through the gap, the defect's charge goes from +1 to 0. (+1/0) lies 1.66 eV above the valence-band top and 0.39 eV below the conduction-band bottom. No negative state was found to be stable in the gap (though the crossing (0/−1) lies only 0.25 eV inside the conduction band).", "Counting from the valence-band top, the study from r²SCAN+rVV10's energies, in HSE06's gap of 1.6 eV, has (+1/0) at 1.43 eV. That puts (+1/0) 0.21 eV below HSE06's conduction-band bottom.", "At a charge of +1, it has 2 As at 2.93 Å and 4 Ag at 3.07 Å, where Ag had 2 As at 2.55 Å and 4 Ag at 2.95 Å. At a charge of 0, with one unpaired electron, it has 2 As at 2.96 Å and 4 Ag at 3.08 Å, where Ag had 2 As at 2.55 Å and 4 Ag at 2.95 Å.", "At a charge of −1 the extra electrons spread widely from each of the search's usual starting structures that settled in PBEsol, whose conduction band lies too low. So four distorted starting structures were relaxed again at a k-point where that band lies 0.22 eV higher. The lowest structure that kept those electrons localised gave no such state back at the usual k-point, with its atoms held. A DX centre isn't ruled out."]}, "run_times": {"this_property": ["Our DFT code, r²SCAN DFPT permittivity and Born charges with their ground state (8 atoms, 128 k-points, further k-points of its own for the field's response): 22 s on 16 vCPUs (AMD EPYC).", "Our DFT code, RPA@r²SCAN dielectric matrix at one q-point with its ground state (8 atoms, 4 k-points, 896 empty bands, 150 eV screening cutoff): 22 s on 16 vCPUs (Intel Xeon).", "Our DFT code, DD-RSH-CAM single point (8 atoms, 108 k-points): 79 s on 16 vCPUs (Intel Xeon).", "Our DFT code, DD-RSH-CAM's screened stand-in single point with band energies (8 atoms, 108 k-points, bands at 2 k-points): 73 s on 16 vCPUs (AMD EPYC).", "Our DFT code, r²SCAN single point, 2 runs (8 atoms): 6 s (50 k-points) and 6 s (196 k-points) on 4 vCPUs (AMD EPYC).", "Our DFT code, r²SCAN single point with band energies, 2 runs (8 atoms, 50 k-points): 4 s (bands at 12 k-points) and 7 s (bands at 48 k-points) on 4 vCPUs (AMD EPYC).", "Our DFT code, HSE06 single point with band energies (8 atoms, 108 k-points, bands at 2 k-points): 78 s on 16 vCPUs (AMD EPYC).", "Our DFT code, r²SCAN single point with band energies (8 atoms, 108 k-points, bands at 4 k-points): 8 s on 4 vCPUs (AMD EPYC).", "Our DFT code, r²SCAN DFPT Γ-point phonons, permittivity and Born charges with their ground state (8 atoms, 128 k-points, further k-points of its own for the field's response): 62 s on 16 vCPUs (AMD EPYC).", "pydefect, finite-size charge corrections, 13 runs: 2 to 3 s each on 4 vCPUs, summing to 28 s.", "Our DFT code, DD-RSH-CAM single point of the perfect supercell for the step to the valence-band top (48 atoms, 1 k-point): 32 s on 16 vCPUs (Intel Xeon).", "Our DFT code, DD-RSH-CAM single point with band edges for the step to the valence-band top (8 atoms, 100 k-points): 27 s on 16 vCPUs (Intel Xeon).", "Its runs, timed or not, include those on the perfect crystal, and the semilocal search for the defect's structures."]}}